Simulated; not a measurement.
{"formula": "V3P", "space_group": "P4_2/n", "property": "plasma frequency and Fermi velocity", "method": {"name": "r²SCAN", "program": "The DFT code and BoltzTraP2 26.3.1", "known_error": "In our tests on 28 metals, its plasma frequencies missed the measured ones by 13% in the median and were mostly too high, most of all in the magnets Fe and FeSn, at 1.7 and 2.6 times the measured."}, "notes": ["BoltzTraP2 interpolated the bands from 1400 irreducible k-points. The sums over the Fermi surface are at 300 K, without spin–orbit coupling. The plasma frequency is Drude's, unscreened. All electrons are taken to have one mean free path λ, which isn't calculated. Correlations that make electrons heavier are left out."], "structure": {"origin_choice": 2, "cell": {"a": 9.289, "c": 4.722}, "sites": [["V", "8g", 0.0342, 0.5555, 0.2397], ["V", "8g", 0.1023, 0.2388, 0.0142], ["V", "8g", 0.1581, 0.6673, 0.73], ["P", "8g", 0.042, 0.2282, 0.5169]], "relaxed_in": "r²SCAN", "starting_structure": "a calculated one from the Materials Project"}, "values": {"plasma_frequency_eV": 1.79, "rms_fermi_velocity_1e5_m_per_s": 1.58, "resistivity_times_mean_free_path_1e-16_ohm_m2": 25.9, "lowest_plasma_frequency_eV": 1.73, "highest_plasma_frequency_eV": 1.81, "resistivity_times_mean_free_path_along_best_axis_1e-16_ohm_m2": 24.8, "resistivity_times_mean_free_path_along_worst_axis_1e-16_ohm_m2": 28.4}, "ground_state": {"method": "r²SCAN", "program": "dft", "energy_above_hull_meV_per_atom": 0, "magnetic_order": "none"}, "notes_on_the_results": {"notes": ["The plasma frequency is 1.81 eV in the ab plane and 1.73 along c, with a root mean square of 1.79. On their own k-mesh, these sums have 0.62 states per eV and atom at the Fermi level.", "The resistivity times λ is 24.8 × 10⁻¹⁶ Ω m² in the ab plane and 28.4 along c, with a harmonic mean of 25.9."]}, "run_times": {"this_property": ["r²SCAN single point with band energies, 11 runs (32 atoms, 108 k-points): from 20 s (bands at 33 k-points) to 2.2 min (bands at 510 k-points) on 16 vCPUs (AMD EPYC), summing to 17 min.", "BoltzTraP2, band interpolation and Boltzmann transport, 5 runs (32 atoms, 16 bands): from 4 s (33 irreducible k-points) to 18 s (1,400 irreducible k-points) on 4 vCPUs (AMD EPYC), summing to 36 s.", "Together these used 4.6 vCPU-hours."]}}